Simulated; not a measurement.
{"formula": "CrTi2S4", "space_group": "C2/m", "property": "band gap", "method": {"name": "HSE06, without phonons or spin–orbit coupling", "program": "dft", "known_error": "In our tests on 44 magnetic insulators of 3d metals, HSE06 missed the measured gap, mostly an edge of absorption, by 0.7 eV on average, and was usually too wide."}, "notes": ["Whether the gap is direct is judged in the zone of the magnetic cell, which is twice as large as the crystal's primitive cell and folds its bands.", "HSE06 can open a false gap in a magnetic chalcogenide, pnictide or intermetallic compound of V, Cr, Fe, Co or Ni that is really a metal, or make a real gap far too wide: in one of our tests three times the measured one.", "The remaining notes are on the crystal's structure and ground state.", "Without a U, r²SCAN can turn an insulating sulfide or selenide with moments into a metal, as r²SCAN did GaV₄S₈ in our tests, though most such metals had no gap in HSE06 either.", "r²SCAN can give a metal moments that are too large, or that the real one lacks, and can choose the wrong order."], "values": {"band_gap_eV": 0.11, "gap_type": "direct", "least_direct_gap_eV": 0.11}, "structure": {"cell": {"a": 13.146, "b": 3.436, "c": 5.944, "beta": 117.51}, "sites": [["Cr", "2a", 0, 0, 0], ["Ti", "4i", 0.2576, 0, 0.2446], ["S", "4i", 0.1216, 0, 0.7921], ["S", "4i", 0.371, 0, 0.7103]], "relaxed_in": "r²SCAN", "starting_structure": "a calculated one from the Alexandria database"}, "ground_state": {"method": "r²SCAN", "program": "dft", "energy_above_hull_meV_per_atom": 3, "band_gap_eV": 0.0, "magnetic_order": "antiferromagnetic"}, "run_times": {"this_property": ["HSE06 single point with band energies, 4 runs (14 atoms, 70 k-points, spin-polarised): from 89 s (bands at 12 k-points) to 4.0 min (bands at 5 k-points) on 16 vCPUs (AMD EPYC), summing to 12 min.", "PBEsol+U single point (14 atoms, 18 k-points, spin-polarised): 28 s on 4 vCPUs (AMD EPYC).", "PBEsol+U search for the lowest filling of the orbitals (14 atoms, 18 k-points, spin-polarised, light settings): 84 s on 4 vCPUs (AMD EPYC).", "PBEsol+U single point (14 atoms, 18 k-points, spin-polarised): 8 s on 4 vCPUs (AMD EPYC).", "Together these used 3.3 vCPU-hours."]}}